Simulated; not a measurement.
{"formula": "SrNiTiS3", "space_group": "P2_1/m", "property": "effective masses", "method": {"name": "r²SCAN without spin–orbit coupling or phonons, as the bare bands' conductivity masses, averaged over each edge's carriers at 300 K", "program": "The DFT code and BoltzTraP2 26.3.1", "known_error": "Our tests don't cover masses that fail their checks, or that are from a gap under 0.1 eV."}, "notes": ["Carrier masses, by BoltzTraP2 on the DFT code's bands in r²SCAN without spin–orbit coupling, whose gap is 0.05 eV. They are averaged over the carriers in all of a band edge's valleys at 300 K, with one relaxation time. The figures in these notes are only a guide, and aren't given as values.", "The remaining notes are on the crystal's structure and ground state.", "r²SCAN's large moments can open a gap in a chalcogenide or pnictide of Fe, Co or Ni that is really a metal, as FeSe is, though a real gap may also be over twice as wide.", "r²SCAN can choose the wrong magnetic order, or give one to a crystal that really has none."], "caution": "Some of these results are doubtful; see the notes after them.", "values": {"electron_mass_mₑ": null, "hole_mass_mₑ": null}, "structure": {"cell": {"a": 7.673, "b": 3.665, "c": 8.507, "beta": 108.41}, "sites": [["Sr", "2e", 0.2194, 0.25, 0.2523], ["Ni", "2e", 0.0941, 0.25, 0.6012], ["Ti", "2e", 0.6943, 0.25, 0.1725], ["S", "2e", 0.1047, 0.25, 0.8645], ["S", "2e", 0.5429, 0.25, 0.8551], ["S", "2e", 0.7714, 0.25, 0.4632]], "relaxed_in": "r²SCAN", "starting_structure": "a calculated one from the Alexandria database"}, "ground_state": {"method": "r²SCAN", "program": "dft", "energy_above_hull_meV_per_atom": 22, "magnetic_order": "antiferromagnetic"}, "notes_on_the_results": {"notes": ["Electrons: 1.07 mₑ along b, 4.99 normal to the bc plane and 7.57 along c, with a harmonic mean of 2.36. Their density-of-states mass, with all bands and valleys, is 3.02 mₑ. At the edge's own wavevector, the next band of its spin lies 0.14 eV higher. Among the states within 0.1 eV of the edge, that vertical distance falls to about 0.07 eV.", "Holes: 0.38 mₑ along b, 3.04 at 8° from c and 8.97 at 8° from the normal to the bc plane, with a harmonic mean of 0.98. Their density-of-states mass, with all bands and valleys, is 2.42 mₑ. At the edge's own wavevector, the next band of its spin lies 0.38 eV lower. Among the states within 0.1 eV of the edge, that vertical distance falls to about 0.14 eV.", "The magnetic cell is twice as large as the crystal's primitive cell. That folds the bands, so the next band can be the same one, brought from another wavevector.", "With a gap under 0.1 eV the masses are unsure, since a slight error in the levels could close it, or change a light mass greatly.", "The remaining notes are on the crystal's structure and ground state.", "DFT often gives a metal weak moments that the real one lacks, so this one's may not be real."]}, "run_times": {"this_property": ["r²SCAN single point with band energies, 7 runs (24 atoms, 210 k-points, spin-polarised): from 30 s (bands at 1 k-point) to 1.9 min (bands at 320 k-points) on 16 vCPUs (AMD EPYC), summing to 8.9 min.", "BoltzTraP2, band interpolation and Boltzmann transport (24 atoms, 16 bands, 694 irreducible k-points): 22 s on 4 vCPUs (AMD EPYC).", "Together these used 2.4 vCPU-hours."]}}